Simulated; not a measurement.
{"formula": "La3AgSiSe7", "space_group": "P6_3", "property": "point defect", "of": {"defect": "Ag vacancy"}, "method": {"name": "DD-RSH-CAM supercell at one k-point, with the atoms held where r²SCAN left them after a search in PBEsol, and corrected for its size", "program": "VASP 6.6.1, with our DFT code for the band gap and the permittivities, and pydefect 0.10.1 for the correction"}, "notes": ["Charges from +3 to −1 were calculated, in a supercell of 48 atoms whose images lie 10.9 Å apart. There, at one mean-value k-point, away from Γ, VASP relaxed 16 defect structures with PBEsol, and then, with r²SCAN, the best at each charge that the defect held. A relaxation stops, often at its first step in the second functional, once it is predicted to gain under 4 meV more in the first or 8 meV in the second, and that gain is counted. One that runs out of steps may have up to 50 meV left. The size correction (after Kumagai and Oba) uses a static permittivity of 15.5 to 16.1 by axis.", "Each charge's spin was chosen at a k-point that splits degenerate levels, and in PBEsol unless another came close there, so a higher one may be the true one. Only the nearest neighbours are listed, so longer bonds may be left out.", "The remaining notes are on the crystal's structure and ground state.", "r²SCAN puts Cu's and Ag's filled d levels too high, so such a compound's gap is typically 0.6 to 1.1 eV too narrow, and can close."], "caution": "Some of these results are doubtful; see the notes after them.", "structure": {"cell": {"a": 10.9, "c": 6.103}, "sites": [["Ag", "2a", 0, 0, 0], ["La", "6c", 0.1247, 0.3578, 0.4606], ["Si", "2b", "1/3", "2/3", 0.8696], ["Se", "2b", "1/3", "2/3", 0.2381], ["Se", "6c", 0.0916, 0.266, 0.9745], ["Se", "6c", 0.1125, 0.5884, 0.7249]], "relaxed_in": "r²SCAN", "starting_structure": "a measured one from the Crystallography Open Database"}, "values": {"host_band_gap_eV": 2.53, "stable_charges": [1, 0, -1], "transition_levels": [{"charges": "+1/0", "above_valence_band_eV": 0.35, "below_conduction_band_eV": 2.18}, {"charges": "0/-1", "above_valence_band_eV": 0.66, "below_conduction_band_eV": 1.87}]}, "ground_state": {"method": "r²SCAN", "program": "our DFT code", "energy_above_hull_meV_per_atom": 0, "magnetic_order": "none"}, "notes_on_the_results": {"notes": ["VASP then ran DD-RSH-CAM on six of the defect's structures and on the perfect cell, with the atoms held. Those are the states that were stable in r²SCAN or might become so, and the hybrid hasn't tested any other charge. The valence-band top is the perfect cell's highest level, moved by r²SCAN's step from its k-point to the true top, and the gap of 2.5 eV is DD-RSH-CAM's by our DFT code. DD-RSH-CAM's share of exact exchange falls from 100% at short range to 13% at long range, which is the inverse of the crystal's electronic permittivity, and is half way between at 0.4 Å.", "As the Fermi level rises through the gap, the defect's charge goes from +1 to 0, then −1. (+1/0) lies 0.35 eV above the valence-band top and 2.18 eV below the conduction-band bottom. (0/−1) lies 0.66 eV above the valence-band top and 1.87 eV below the conduction-band bottom.", "Counting from the valence-band top, the study from r²SCAN's energies, in HSE06's gap of 2.4 eV, has (+1/0) at 0.32 eV; (0/−1) at 0.57 eV. That puts (+1/0) 2.04 eV and (0/−1) 1.79 eV below HSE06's conduction-band bottom.", "At a charge of −1, its 3 nearest Se (at first 2.56 Å away) move about 0.1 Å inwards, and its 2 nearest Ag (at first 3.05 Å away) move by under 0.05 Å on average. At a charge of 0, with one unpaired electron and 78% of the atoms' spin on four Se and one Ag, one Ag atom nearby moves 1.4 Å, to lie between two empty sites, and then has 6 Se at 2.71 to 2.96 Å. At a charge of +1, with two unpaired electrons and 82% of the atoms' spin on one Ag and six Se, one Ag atom nearby moves 1.4 Å, to lie between two empty sites, and then has 6 Se at 2.76 to 2.82 Å.", "Much of the conduction-band bottom lies on La, whose 4f levels r²SCAN misplaces, so the defect's levels are less sure than usual.", "In r²SCAN another spin lay about as low at a charge of +1. The hybrid wasn't run with that spin, so such a charge may be more stable than it seems here.", "The remaining notes are on the crystal's structure and ground state.", "Its volume ends 8% larger than in the measured structure from which it began, which is beyond the usual error."], "on_the_method": {"known_error": "This sort of defect wasn't checked systematically, but donors' levels deeper than 0.1 eV were 0.4 eV from measured ones on average, and anion vacancies' 0.2 eV."}}, "run_times": {"this_property": ["Our DFT code, r²SCAN DFPT permittivity and Born charges with their ground state (24 atoms, 45 k-points, further k-points of its own for the field's response): 64 s on 16 vCPUs (AMD EPYC).", "Our DFT code, RPA@r²SCAN dielectric matrix at one q-point with its ground state (24 atoms, 2 k-points, 2,620 empty bands, 100 eV screening cutoff): 6.3 min on 16 vCPUs (Intel Xeon).", "Our DFT code, DD-RSH-CAM single point (24 atoms, 36 k-points): 5.6 min on 32 vCPUs (Intel Xeon).", "Our DFT code, DD-RSH-CAM's screened stand-in single point with band energies (24 atoms, 36 k-points, bands at 2 k-points): 11 min on 32 vCPUs (Intel Xeon).", "Our DFT code, r²SCAN single point (24 atoms, 36 k-points): 45 s on 4 vCPUs (Intel Xeon).", "Our DFT code, HSE06 single point with band energies (24 atoms, 36 k-points, bands at 2 k-points): 6.8 min on 32 vCPUs (Intel Xeon).", "Our DFT code, r²SCAN single point with band energies (24 atoms, 45 k-points, bands at 4 k-points): 52 s on 4 vCPUs (Intel Xeon).", "Our DFT code, r²SCAN DFPT Γ-point phonons, permittivity and Born charges with their ground state (24 atoms, 45 k-points, further k-points of its own for the field's response): 3.1 min on 16 vCPUs (AMD EPYC).", "pydefect, finite-size charge corrections, 29 runs: 2 to 3 s each on 4 vCPUs (AMD EPYC), summing to 67 s.", "Its runs, timed or not, include those on the perfect crystal, and the semilocal search for the defect's structures."]}}